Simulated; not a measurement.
{"formula": "Sr5Al", "space_group": "C2/m", "property": "electric field gradients and quadrupole couplings", "method": {"name": "r²SCAN", "program": "dft", "known_error": "These runs use the DFT code's usual PAW data, as the ground state did."}, "notes": ["The gradients are for atoms at rest. Vzz is the tensor's principal value of largest size. A coupling is the size of eQVzz/h, for the isotope's tabulated quadrupole moment Q (Stone, IAEA, INDC(NDS)-0833, 2021). A site's number counts its element's sites in the structure's order.", "The gradients are those of the magnetic state, whose order, uneven filling of the orbitals or slight distortion can give a site a gradient or an asymmetry that the structure's symmetry forbids. Where it makes a site's atoms differ, the largest is given. An NQR line leaves out the hyperfine field of that order, which would split it."], "caution": "Some of these results are doubtful; see the notes after them.", "values": {"sites": {"Sr1": {"Vzz_1e21_V_per_m2": 1.38, "asymmetry": 0.74, "isotope": "87Sr", "quadrupole_coupling_size_MHz": 10.1, "highest_NQR_line_MHz": 1.61}, "Sr2": {"Vzz_1e21_V_per_m2": -1.31, "asymmetry": 0.88, "isotope": "87Sr", "quadrupole_coupling_size_MHz": 9.67, "highest_NQR_line_MHz": 1.51}, "Sr3": {"Vzz_1e21_V_per_m2": 4.88, "asymmetry": 0.04, "isotope": "87Sr", "quadrupole_coupling_size_MHz": 36.0, "highest_NQR_line_MHz": 5.99}, "Al": {"Vzz_1e21_V_per_m2": 0.92, "asymmetry": 0.45, "Vzz_axis": "along b", "isotope": "27Al", "quadrupole_coupling_size_MHz": 3.25, "highest_NQR_line_MHz": 0.939}}}, "structure": {"cell": {"a": 14.471, "b": 4.17, "c": 10.341, "beta": 113.78}, "sites": [["Sr", "2a", 0, 0, 0], ["Sr", "4i", 0.3343, 0, 0.2244], ["Sr", "4i", 0.3713, 0, 0.6267], ["Al", "2c", 0, 0, 0.5]], "relaxed_in": "r²SCAN", "starting_structure": "a calculated one from the Alexandria database"}, "ground_state": {"method": "r²SCAN", "program": "dft", "energy_above_hull_meV_per_atom": null, "magnetic_order": "antiferromagnetic"}, "notes_on_the_results": {"notes": ["At Al, a coarser mesh of k-points changes the gradient by 17%.", "At Sr1, Sr2 and Sr3, a coarser mesh of k-points may change the gradient by up to a quarter, or by 0.04 × 10²¹ V/m² where it is small.", "Where the asymmetry is near 1, Vzz's sign and axis say little.", "The remaining notes are on the crystal's structure and ground state.", "Only some starts reach its moments, and DFT often gives such a metal moments that the real one lacks, so this one's may not be real.", "We don't give the energy above the hull, which is in doubt."]}, "run_times": {"this_property": ["r²SCAN single point with electric field gradients, 3 runs (12 atoms, 405 k-points, spin-polarised): 2.2 to 2.5 min each on 16 vCPUs (Intel Xeon), summing to 6.9 min.", "r²SCAN search for the lowest filling of the orbitals with electric field gradients (12 atoms, 405 k-points, spin-polarised): 6.5 min on 16 vCPUs (Intel Xeon).", "r²SCAN single point with electric field gradients on a coarser k-mesh as a check (12 atoms, 192 k-points, spin-polarised): 88 s on 16 vCPUs (Intel Xeon).", "Together these used 4.0 vCPU-hours."]}}